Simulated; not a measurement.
{"series": "Ru(CH3C(CH)C(CH2)CH3)(CO)3*, on the clean faces of conductors", "what_changes": "the face", "about": "These values are gathered from the members' own records, and the series may have further members that aren't given here. A pair of members is compared in the methods that have both. The methods disagree on it if two put it in opposite orders, each by more than any stated margin, and it's otherwise too close to tell if one is within that margin. Signs are counted likewise. A percentage is null where the mean size is within the margin. Agreement between methods doesn't show that they're right.", "quantities": [{"quantity": "the energy of Ru(solid) + 9 CH4(g) + 3 H2O(g) → Ru(CH3C(CH)C(CH2)CH3)(CO)3* + 16.5 H2(g), in eV", "methods_and_checks": ["Plane-wave PAW DFT. rev-vdW-DF2 made the structures and vibrations, from starts that learned potentials proposed, and r²SCAN+rVV10, optB88-vdW and RPBE are single points on those structures. optB88-vdW is close kin to rev-vdW-DF2, so their agreement shows little, and RPBE has no dispersion, so it binds large fragments too weakly. A star marks what is adsorbed. Each fragment is alone in its cell on a clean face, where a film that grows is crowded and rough. Energies are electronic, with no zero-point energy unless they say so. Against 9 binding energies of H, O and small molecules on Ru, Rh and Ir, derived from measurements, the mean absolute error was 0.33 eV (29% of the mean size) in rev-vdW-DF2, 0.49 (43%) in r²SCAN+rVV10, 0.33 (29%) in optB88-vdW and 0.29 (25%) in RPBE. In rev-vdW-DF2, all of them were too strong. RPBE's error is mostly that of NH₃ and two alkanes, which it binds too weakly or not at all. In rev-vdW-DF2, 7 differences between them of over 0.2 eV (0.61 on average) were 25% off, and 100% had the right sign. So rev-vdW-DF2 missed our pass mark (0.2 eV and 25%, with differences under 50% off and 85% right in sign). Trends between faces are barely tested. No measured case had a halogen, a precursor or a large ligand, or was on Mo or a compound. In all 26 whole reactions that were checked against tabulated enthalpies (of metal halides, carbonyls and RuO₄), all four methods put the way from the gaseous precursor to the film too far uphill, by a mean 1.6 to 1.9 eV a molecule (47% to 57% of the mean size). Their spread doesn't show this error, and how it's shared among the steps is unknown."], "members": [{"member": "CsCl-type RuSi(110)", "rev-vdW-DF2": 9.62, "r²SCAN+rVV10": 10.89, "optB88-vdW": 9.34, "RPBE": 12.92}, {"member": "Ru(0001)", "rev-vdW-DF2": 7.72, "r²SCAN+rVV10": 8.58, "optB88-vdW": 7.61, "RPBE": 11.39}, {"member": "Ru(10-11)", "note": "In DFT 1 of its 4 starts didn't stay whole, and the lowest of those became Ru(CH3C(CH)C(CH2)CH3)(CO)2* + CO*, so this minimum may be a high and short-lived one, whose energy is no guide to how strongly the face binds it.", "rev-vdW-DF2": 6.91, "r²SCAN+rVV10": 7.77, "optB88-vdW": 6.83, "RPBE": 10.72}, {"member": "Ru(10-15)", "rev-vdW-DF2": 6.29, "r²SCAN+rVV10": 7.1, "optB88-vdW": 6.16, "RPBE": 9.95}, {"member": "RuAl(110)", "rev-vdW-DF2": 7.77, "r²SCAN+rVV10": 8.73, "optB88-vdW": 7.66, "RPBE": 11.29}], "agreement": {"margin": 0.05, "all methods but RPBE": {"on_each_member's_sign": {"agree": 5, "disagree": 0}, "on_each_pair's_order": {"agree": 9, "disagree": 0, "too_close_to_tell": 1}}, "all methods": {"on_each_member's_sign": {"agree": 5, "disagree": 0}, "on_each_pair's_order": {"agree": 9, "disagree": 1}}, "r²SCAN+rVV10 against rev-vdW-DF2": {"on_each_member's_sign": {"agree": 5, "disagree": 0}, "on_each_pair's_order": {"agree": 9, "disagree": 0, "too_close_to_tell": 1}, "mean_difference": 0.952, "mean_absolute_difference_as_percent_of_the_mean_size": 12.4, "mean_absolute_difference_in_changes_between_members_as_percent_of_their_mean_size": 13.6}, "optB88-vdW against rev-vdW-DF2": {"on_each_member's_sign": {"agree": 5, "disagree": 0}, "on_each_pair's_order": {"agree": 9, "disagree": 0, "too_close_to_tell": 1}, "mean_difference": -0.142, "mean_absolute_difference_as_percent_of_the_mean_size": 1.9, "mean_absolute_difference_in_changes_between_members_as_percent_of_their_mean_size": 5.6}, "RPBE against rev-vdW-DF2": {"on_each_member's_sign": {"agree": 5, "disagree": 0}, "on_each_pair's_order": {"agree": 9, "disagree": 0, "too_close_to_tell": 1}, "mean_difference": 3.59, "mean_absolute_difference_as_percent_of_the_mean_size": 46.9, "mean_absolute_difference_in_changes_between_members_as_percent_of_their_mean_size": 15.6}}}]}